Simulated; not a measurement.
{"formula": "Au8Zn2Ge", "space_group": "Cm", "property": "Mössbauer parameters", "of": {"nucleus": "197Au"}, "method": {"name": "r²SCAN", "program": "dft", "known_error": "Those of linear gold(I) were 11 to 38% too small, and those of square-planar gold(III) up to 1.9 mm/s off, most of all where the measured one is near zero."}, "notes": ["Spin–orbit coupling is left out, which can move the gradients at and beside Au. In our tests it moved some heavy elements' by next to nothing, and Bi's in Bi₂Se₃ by over half.", "Where the asymmetry is near 1, the signs and Vzz's axis say little."], "caution": "Some of these results are doubtful; see the notes after them.", "values": {"sites": {"Au1": {"isomer_shift_mm_per_s": null, "quadrupole_splitting_mm_per_s": 0.97, "Vzz_1e21_V_per_m2": 8.45, "asymmetry": 0.7, "Vzz_axis": "at 69° to its shortest bond (to Ge)"}, "Au2": {"isomer_shift_mm_per_s": null, "quadrupole_splitting_mm_per_s": -1.16, "Vzz_1e21_V_per_m2": -10.2, "asymmetry": 0.66, "Vzz_axis": "at 85° to its shortest bond (to Zn)"}, "Au3": {"isomer_shift_mm_per_s": null, "quadrupole_splitting_mm_per_s": 1.17, "Vzz_1e21_V_per_m2": 10.3, "asymmetry": 0.65, "Vzz_axis": "along a"}, "Au4": {"isomer_shift_mm_per_s": null, "quadrupole_splitting_mm_per_s": -0.92, "Vzz_1e21_V_per_m2": -8.12, "asymmetry": 0.66, "Vzz_axis": "at 50° to its shortest bond (to Zn)"}, "Au5": {"isomer_shift_mm_per_s": null, "quadrupole_splitting_mm_per_s": 0.75, "Vzz_1e21_V_per_m2": 6.15, "asymmetry": 0.99}}}, "structure": {"cell": {"a": 7.933, "b": 10.904, "c": 4.761, "beta": 111.82}, "sites": [["Au", "2a", 0, 0, 0], ["Au", "2a", 0.2957, 0, 0.7937], ["Au", "4b", 0.021, 0.2768, 0.9347], ["Au", "4b", 0.2138, 0.3659, 0.5473], ["Au", "4b", 0.3297, 0.1411, 0.3144], ["Zn", "4b", 0.0299, 0.1489, 0.4622], ["Ge", "2a", 0.6782, 0, 0.0379]], "relaxed_in": "r²SCAN", "starting_structure": "a calculated one from the Alexandria database"}, "ground_state": {"method": "r²SCAN", "program": "dft", "energy_above_hull_meV_per_atom": 42, "magnetic_order": "none"}, "notes_on_the_results": {"notes": ["The parameters are for atoms at rest. Velocities are for the γ ray of 77.3 keV. The splitting has the sign of eQVzz, for the ground level's tabulated quadrupole moment Q of +547 mb (Stone, IAEA, INDC(NDS)-0833, 2021). A site's number counts its element's sites in the structure's order.", "At Au1 the isomer shift comes out as +0.71 mm/s.", "At Au1, a coarser mesh of k-points changes the quadrupole splitting by 0.05 mm/s.", "At Au2 the isomer shift comes out as +1.46 mm/s.", "At Au3 the isomer shift comes out as +0.34 mm/s.", "At Au4 the isomer shift comes out as +0.90 mm/s.", "At Au5 the isomer shift comes out as −0.01 mm/s.", "At Au5, a coarser mesh of k-points changes the quadrupole splitting by 0.04 mm/s.", "At Au5 the asymmetry is so near 1 that the quadrupole splitting and Vzz have no sign.", "By Löwdin's projections in the DFT code, Au1's d orbitals hold 9.72 electrons, and dxy + dx²−y² − (dxz + dyz)/2 − dz² is −0.01, with z along the axis of Vzz; Au2's d orbitals hold 9.75 electrons, and dxy + dx²−y² − (dxz + dyz)/2 − dz² is −0.02, with z along the axis of Vzz; Au3's d orbitals hold 9.75 electrons, and dxy + dx²−y² − (dxz + dyz)/2 − dz² is −0.04, with z along the axis of Vzz. These counts move charge from anions to cations, so they compare only between sites with like neighbours, and to about 0.03 electron. A positive imbalance makes Vzz more positive, but uneven p orbitals, which aren't counted, often outweigh it.", "The isomer shift is against a source in Pt, from the density at the nucleus by a straight line that is fitted to the measured shifts of 12 sites. It misses those by nearly a fifth of their range, so the shift isn't given as a value."]}, "run_times": {"this_property": ["r²SCAN single point with electric field gradients (11 atoms, 1,134 k-points): 89 s on 16 vCPUs (Intel Xeon).", "r²SCAN single point with electric field gradients on a coarser k-mesh as a check (11 atoms, 480 k-points): 1.9 min on 4 vCPUs (Intel Xeon).", "r²SCAN single point (11 atoms, 480 k-points): 40 s on 16 vCPUs (AMD EPYC).", "Together these used 42 vCPU-minutes."]}}